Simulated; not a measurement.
{"formula": "Sr3Sc2Bi4", "space_group": "C2/m", "property": "optical response and colour of a metal", "method": {"name": "r²SCAN+rVV10", "program": "dft", "known_error": "In our tests on 21 metals, its reflectance near 633 nm missed the measured one by 4 percentage points in the median, but by 19 to 28 in copper, TiN and AuAl₂, and in an earlier test by 38 in VN."}, "notes": ["The spectrum is that of independent particles, without local fields or spin–orbit coupling. The free electrons' damping isn't calculated, but taken as 0.1 eV. The transitions between bands are smeared by 0.1 eV, and their lifetimes, which would smooth peaks and dips, are left out.", "A reflectance is a flat surface's at normal incidence, and the colour is that of its mirror reflection in daylight. They and ε are means over polarisations. The film is free-standing and has that mean ε, and the sunlight is AM1.5G. The sphere is far smaller than the wavelength, and a value for a range is a mean over photon energy. The dip is the lowest clear local minimum from 390 to 750 nm, and its place is only rough.", "The lowest plasmon is taken as the first energy at which ε₁ rises through zero with an ε₂ under 2, or under 5 if that zero is sharp. The strongest peak of energy loss can lie far higher. Over 8 eV ε₁ often grazes zero, so the plasmon can be many eV wide, and another zero could have counted. Its energy hasn't been tested against measurement."], "values": {"unscreened_plasma_energy_of_free_electrons_eV": 1.39, "least_unscreened_plasma_energy_over_polarisations_eV": 0.56, "polarisation_of_plasmon_and_onset": "in the direction in which the crystal conducts best", "lowest_plasmon_eV": 12.4, "interband_onset_eV": null, "reflectance_percent": {"450 nm": 35, "550 nm": 38, "633 nm": 35, "650 nm": 35}, "permittivity_at_633_nm": {"ε1": 10, "ε2": 8.2}, "dip_in_reflectance": {"wavelength_nm": 420, "reflectance_percent": 34}, "interband_ε2": {"0.5 eV": 4.3, "0.75 eV": 4.1, "1 eV": 3.7, "1.25 eV": 8.6, "1.5 eV": 8.6, "2 eV": 8.5, "3 eV": 9.1, "5 eV": 8.8}, "colour_CIELAB": {"L*": 68, "a*": -4, "b*": 3, "C*": 5}, "sunlight_absorbed_by_an_opaque_piece_percent": 64, "daylight_through_a_10_nm_film_percent": 39, "width_of_hyperbolic_range_eV": 0.11, "absorption_of_a_small_sphere_in_water_um2_per_um3": {"400 to 700 nm": 12, "700 to 1350 nm": 3.7}, "mean_interband_ε2_from_800_to_2500_nm": 5.9}, "structure": {"cell": {"a": 17.237, "b": 4.727, "c": 8.183, "beta": 110.68}, "sites": [["Sr", "2a", 0, 0, 0], ["Sr", "4i", 0.1258, 0, 0.5505], ["Sc", "4i", 0.3286, 0, 0.01], ["Bi", "4i", 0.2191, 0, 0.222], ["Bi", "4i", 0.4893, 0, 0.277]], "relaxed_in": "r²SCAN+rVV10", "starting_structure": "a calculated one from the Alexandria database"}, "ground_state": {"method": "r²SCAN+rVV10", "program": "dft", "energy_above_hull_meV_per_atom": 83, "magnetic_order": "none"}, "notes_on_the_results": {"notes": ["The free electrons' plasma energy is 1.39 eV (2.1 along c, 1.0 along b and 0.6 perpendicular to the bc plane). The plasmon is given for light polarised in the direction in which the crystal conducts best. That polarisation's ε₁ first rises through zero at 0.56 eV, but with an ε₂ of 6.5 that is too damped to count as a plasmon. The lowest zero that is sharp, or has little loss, is the plasmon at 12.40 eV.", "Up to 8 eV, the mean ε₂ of the transitions between bands has local peaks of 9.6 at 1.4 eV, 11 at 2.4 eV and 11 at 4.2 eV. For light polarised in the direction in which the crystal conducts best, the ε₂ of the transitions between bands is already over 1 at 0.3 eV, the lowest energy that is looked at, so no onset is given. A clear window, in which it stays under 1 just above the plasmon, is looked for only where the plasmon lies under 5 eV.", "At 633 nm, depending on the polarisation, the reflectance runs from 33 to 39%, a contrast of 6 points.", "The absorption of a small sphere of it in water has no strong, clear peak between 0.5 and 5 eV, but rises to 59 μm² per μm³ by 5 eV. The sphere's plasmon needs ε₁ near −3.5 and a small ε₂.", "From 0.3 eV, the lowest energy that is looked at, to 0.41 eV the crystal is hyperbolic: ε₁ is negative for one polarisation and positive for another, and in both larger in size than ε₂. The loss matters least at 0.30 eV, where ε is −31 + 22i along c and 15 + 7.1i perpendicular to the bc plane. Its upper end is set by the negative ε₁, and just beyond it ε is −10 + 11i at 3° from c."]}, "run_times": {"this_property": ["r²SCAN+rVV10 single point with independent-particle optics (9 atoms, 192 k-points, 96-point k-mesh for the optics, 165 bands, k·p interpolation between the k-points): 31 s on 16 vCPUs (AMD EPYC)."]}}